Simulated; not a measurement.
{"formula": "Ca3Sn2S7", "space_group": "Pbam", "property": "spin–orbit splittings at the band edges", "method": {"name": "r²SCAN with spin–orbit coupling", "program": "dft", "known_error": "In our tests on 11 semiconductors with no atom heavier than tellurium, r²SCAN's split-off energies were typically 5% under the measured ones (in Carrier and Wei, arXiv:cond-mat/0403409), while its gaps are usually too narrow, and its spin splittings have had only one test against measurement (Sakano et al., arXiv:1205.3005)."}, "notes": ["The bands, and so the gap, were made self-consistent with spin–orbit coupling, with no atom moved.", "The crystal has an inversion, which with time reversal keeps every level twofold, so no band's spins are split.", "Coordinates of k are in the reciprocal axes of the conventional cell."], "caution": "The crystal's structure or ground state is in some doubt; see the notes after the results.", "values": {"r²SCAN_gap_without_the_coupling_eV": 0.98, "r²SCAN_gap_with_the_coupling_eV": 0.98, "valence_top_at": "zone-boundary point k = (0.5, 0.5, 0.5)", "conduction_bottom_at": "Γ", "valence_spin_splitting_meV": 0, "valence_spin_splitting_coefficient_α_eV_Å": 0, "conduction_spin_splitting_meV": 0, "conduction_spin_splitting_coefficient_α_eV_Å": 0}, "structure": {"cell": {"a": 11.305, "b": 12.496, "c": 3.857}, "sites": [["Ca", "2a", 0, 0, 0], ["Ca", "4g", 0.1132, 0.3469, 0], ["Sn", "4h", 0.2146, 0.6052, 0.5], ["S", "2d", 0, 0.5, 0.5], ["S", "4g", 0.1435, 0.7082, 0], ["S", "4h", 0.0815, 0.1767, 0.5], ["S", "4h", 0.2054, 0.9285, 0.5]], "relaxed_in": "r²SCAN", "starting_structure": "a calculated one from the Alexandria database"}, "ground_state": {"method": "r²SCAN", "program": "dft", "energy_above_hull_meV_per_atom": 78, "magnetic_order": "none"}, "notes_on_the_results": {"notes": ["Without the coupling, neither edge is a threefold level that lies clear of the other bands, so no split-off energy is given.", "The remaining notes are on the crystal's structure and ground state.", "Another structure of this formula, one from the Materials Project in space group Ima2, lies 42 meV per atom below the crystal.", "At its size, the gap in r²SCAN is typically 20 to 40% too narrow, by our tests, and can be under half the real one."]}, "run_times": {"this_property": ["r²SCAN+SOC single point with band energies (24 atoms, 32 k-points, with a search for the band edges over many further k-points): 27 s on 16 vCPUs (AMD EPYC)."]}}